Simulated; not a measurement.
{"formula": "SrPd2GaGe", "space_group": "P4/nmm", "property": "Bader charges", "method": {"name": "r²SCAN, with Bader's analysis of the density", "program": "our DFT code", "known_error": "In our tests on over 100 crystals, our DFT code's and VASP's mean charges of an element differed by 0.01 e in the median, and by about 0.3 e at most, in perchlorates, where our DFT code's match a calculation with all the electrons."}, "notes": ["Sites are numbered by element in the order of the structure's list, and are given only where an element's atoms differ by 0.05 e or more.", "A Bader charge is not an oxidation state: in a salt it's usually smaller, and in an alloy it also counts how the atoms share the space.", "Our own script averages the atoms' charges, and gives any maximum of the density on a bond between two like atoms of a non-metal or metalloid to those atoms.", "Electrons between the atoms, as in an electride, count as an atom's unless the density has a maximum there."], "values": {"mean_charges_e": {"Sr": 1.41, "Pd": -0.78, "Ga": 0.2, "Ge": -0.05}, "charges_of_unlike_sites_e": {"Pd1": -0.58, "Pd2": -0.98}, "mean_basin_volumes_Å3": {"Sr": 18.2, "Pd": 22.2, "Ga": 17.4, "Ge": 19.0}}, "structure": {"origin_choice": 2, "cell": {"a": 4.369, "c": 10.373}, "sites": [["Sr", "2c", 0.25, 0.25, 0.2476], ["Pd", "2a", 0.75, 0.25, 0], ["Pd", "2c", 0.25, 0.25, 0.631], ["Ga", "2b", 0.75, 0.25, 0.5], ["Ge", "2c", 0.25, 0.25, 0.8768]], "relaxed_in": "r²SCAN", "starting_structure": "a calculated one from the Open Quantum Materials Database"}, "ground_state": {"method": "r²SCAN", "program": "our DFT code", "energy_above_hull_meV_per_atom": 25, "magnetic_order": "none"}, "run_times": {"this_property": ["Our DFT code, r²SCAN single point with Bader charges (10 atoms, 432 k-points): 27 s on 4 vCPUs (AMD EPYC)."]}}